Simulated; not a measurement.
{"formula": "CaYPd5As2", "space_group": "P4/mmm", "property": "orbital make-up of the electronic states", "method": {"name": "r²SCAN, with Löwdin's projections of the states", "program": "our DFT code", "known_error": "In our tests on 61 crystals, our DFT code and VASP agreed within 0.05 eV on a centre and 1 point on a share nine times in ten, but another choice of orbitals often changes a share by 10 to 60% of itself, and typically moves a centre by 0.1 eV, or by 0.3 for an early metal's d and 0.7 for a metal's p."}, "notes": ["Our DFT code projects the states on free atoms' orbitals, made orthogonal by Löwdin's method, and our own script averages over energy, so counts and shares are approximate.", "A shell's centre is the mean energy of the middle 80% of its filled states, over all its element's atoms, and its marks are the means around their 10% and 90% points. Its count includes its share of the bonds, so a formally empty shell has one too.", "Energies are from the Fermi level, and states are counted down to −12 eV, or −17 for Y 4d, As 4s and As 4p. A shell may have gaps between its marks, so its centre is a mean and needn't be a level. Weight in a distant band can pull a mark far out, and the centre too.", "Densities of states are of both spins, and are converged to about 5%, except beside narrow peaks and in dips. Those at the Fermi level are averaged over about 0.1 eV, so beside a steep edge they take in its tail.", "The rest of the states lies in shells that aren't named, such as most elements' outer s, or in no orbital, as between the atoms. Most metals' empty p shells aren't projected on, so their neighbours' counts and shares take in part of that weight.", "The empty d shell of Ca is projected on for the shares, and not for the counts.", "The d shells of Ca and Y are wide enough to take in part of the neighbours' states, so their weight in the filled states and at the Fermi level can be too high."], "structure": {"cell": {"a": 4.265, "c": 8.84}, "sites": [["Ca", "1a", 0, 0, 0], ["Y", "1b", 0, 0, 0.5], ["Pd", "1c", 0.5, 0.5, 0], ["Pd", "4i", 0, 0.5, 0.2279], ["As", "2h", 0.5, 0.5, 0.3614]], "relaxed_in": "r²SCAN", "starting_structure": "a calculated one from the Alexandria database"}, "values": {"filled_shells": {"Y 4d": {"electrons_per_atom": 1.9, "centre_eV": -3.15, "lower_mark_eV": null, "upper_mark_eV": -0.5}, "Pd 4d": {"electrons_per_atom": 9.4, "centre_eV": -3.2, "lower_mark_eV": -4.9, "upper_mark_eV": -1.6}, "As 4s": {"electrons_per_atom": 1.5, "centre_eV": -12.45, "lower_mark_eV": -13.9, "upper_mark_eV": -6.4}, "As 4p": {"electrons_per_atom": 3.6, "centre_eV": -4.75, "lower_mark_eV": -7.0, "upper_mark_eV": -1.0}}, "states_at_the_fermi_level_per_eV_per_atom": 0.21, "mean_states_per_eV_per_atom_in_ranges_from_the_fermi_level": {"−1.5 to 0 eV": 0.47, "−0.3 to 0 eV": 0.2, "0 to 0.3 eV": 0.28, "0 to 1.5 eV": 0.36}, "shares_at_the_fermi_level_percent": {"Pd 4d": 39, "As 4p": 21, "Y 4d": 15, "Ca 3d": 5, "As 4s": 3, "the rest": 17}, "states_at_the_fermi_level_per_eV_per_atom_of_its_element": {"Ca 3d": 0.09, "Y 4d": 0.29, "Pd 4d": 0.15, "As 4s": 0.026, "As 4p": 0.2}}, "ground_state": {"method": "r²SCAN", "program": "our DFT code", "energy_above_hull_meV_per_atom": 106, "magnetic_order": "none"}, "notes_on_the_results": {"notes": ["Part of Y 4d lies far down, among the s bands, which pull its lower mark down to −8.6 eV, so that isn't given as a value.", "Within 1.5 eV of the Fermi level the density of states, per eV and atom and averaged over about 0.1 eV, is highest (0.80) at the lower end of that range. Within 1.5 eV of the Fermi level it is lowest (0.19) at −0.10 eV."]}, "run_times": {"this_property": ["Our DFT code, r²SCAN single point with density of states, 2 runs (9 atoms, 256 k-points, 2,048-point k-mesh for the density of states): 15 to 18 s each on 16 vCPUs (AMD EPYC).", "Of these, the runs added for the analysis of the shells (methods run: r²SCAN) used 4.0 vCPU-minutes.", "Of these, the runs added for the analysis of the Fermi level (methods run: r²SCAN) used 4.8 vCPU-minutes.", "A calculation may also rest on runs that weren't added for it."]}}